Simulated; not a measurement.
{"formula": "MgCo6As3P", "space_group": "P-6m2", "property": "Bader charges", "method": {"name": "r²SCAN, with Bader's analysis of the density", "program": "our DFT code", "known_error": "In our tests on over 100 crystals, our DFT code's and VASP's mean charges of an element differed by 0.01 e in the median, and by about 0.3 e at most, in perchlorates, where our DFT code's match a calculation with all the electrons."}, "notes": ["Sites are numbered by element in the order of the structure's list, and are given only where an element's atoms differ by 0.05 e or more.", "A Bader charge is not an oxidation state: in a salt it's usually smaller, and in an alloy it also counts how the atoms share the space.", "Our own script averages the atoms' charges, and gives any maximum of the density on a bond between two like atoms of a non-metal or metalloid to those atoms.", "Electrons between the atoms, as in an electride, count as an atom's unless the density has a maximum there.", "The remaining notes are on the crystal's structure and ground state.", "r²SCAN puts the magnetic metals Cr, Fe and Co too low in energy beside many of their compounds, so one that has been made can seem unstable, most of all where that element is among its competing phases.", "r²SCAN can give a metal moments that are too large, or that the real one lacks, and can choose the wrong order."], "caution": "The crystal's structure or ground state is in some doubt; see the notes after the results.", "values": {"mean_charges_e": {"Mg": 1.67, "Co": 0.13, "As": -0.63, "P": -0.55}, "charges_of_unlike_sites_e": {"Co1": 0.22, "Co2": 0.04}, "mean_basin_volumes_Å3": {"Mg": 5.6, "Co": 10.9, "As": 17.4, "P": 12.6}}, "structure": {"cell": {"a": 6.732, "c": 3.456}, "sites": [["Mg", "1a", 0, 0, 0], ["Co", "3j", 0.5303, 0.4697, 0], ["Co", "3k", 0.2066, 0.7934, 0.5], ["As", "3k", 0.8169, 0.1831, 0.5], ["P", "1c", "1/3", "2/3", 0]], "relaxed_in": "r²SCAN", "starting_structure": "a calculated one from the Open Quantum Materials Database"}, "ground_state": {"method": "r²SCAN", "program": "our DFT code", "energy_above_hull_meV_per_atom": 42, "magnetic_order": "antiferromagnetic"}, "notes_on_the_results": {"notes": ["The remaining notes are on the crystal's structure and ground state.", "In its magnetic order, a distortion shifts atoms by up to 0.01 Å, which is averaged out in the structure that is given."]}, "run_times": {"this_property": ["Our DFT code, r²SCAN single point with Bader charges (22 atoms, 448 k-points, spin-polarised): 3.7 min on 16 vCPUs (AMD EPYC)."]}}